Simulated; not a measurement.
{"formula": "NaYbS2", "space_group": "R-3m", "property": "plasma frequency and Fermi velocity", "method": {"name": "r²SCAN", "program": "The DFT code and BoltzTraP2 26.3.1", "known_error": "In our tests on 28 metals, its plasma frequencies missed the measured ones by 13% in the median and were mostly too high, most of all in the magnets Fe and FeSn, at 1.7 and 2.6 times the measured."}, "notes": ["BoltzTraP2 interpolated the bands from 1262 irreducible k-points. The sums over the Fermi surface are at 300 K, without spin–orbit coupling, averaged over magnetic domains. The plasma frequency is Drude's, unscreened. All electrons are taken to have one mean free path λ, which isn't calculated. Correlations that make electrons heavier are left out.", "These are the figures of the magnetic order that is given, and can change much with that order.", "The remaining notes are on the crystal's structure and ground state.", "r²SCAN binds trivalent Yb too weakly, by about 0.6 eV for each Yb atom beyond its usual error, and divalent YbCl₂ by 0.4, in our tests against measurement. It also puts Yb's filled 4f levels too high, which narrows the gap of a compound of divalent Yb or closes it.", "r²SCAN can give a metal moments that are too large, or that the real one lacks, and can choose the wrong order."], "caution": "Some of these results are doubtful; see the notes after them.", "values": {"plasma_frequency_eV": 0.84, "rms_fermi_velocity_1e5_m_per_s": 1.08, "resistivity_times_mean_free_path_1e-16_ohm_m2": 106, "lowest_plasma_frequency_eV": 0.32, "highest_plasma_frequency_eV": 1.0, "resistivity_times_mean_free_path_along_best_axis_1e-16_ohm_m2": 78.2, "resistivity_times_mean_free_path_along_worst_axis_1e-16_ohm_m2": 369}, "structure": {"cell": {"a": 3.95, "c": 19.53}, "sites": [["Na", "3a", 0, 0, 0], ["Yb", "3b", 0, 0, 0.5], ["S", "6c", 0, 0, 0.2415]], "relaxed_in": "r²SCAN", "starting_structure": "a measured one from the Crystallography Open Database"}, "measured": ["The measured optical gap is about 2.7 eV, at an unstated temperature, by optical absorption, taken here to be of the form with space group R-3m (quoted by Jia et al., arXiv:2003.09859, 2020).", "A measured optical gap includes the effect of vibrations, which usually narrow it, by as much as 1 eV in the widest gaps. The exciton's binding lowers it too, and only some calculations include that. It can lie above a calculated one where the gap is indirect or forbidden, or where it is read from a Tauc plot, which depends on the kind of transition that is assumed."], "ground_state": {"method": "r²SCAN", "program": "dft", "energy_above_hull_meV_per_atom": 0, "magnetic_order": "antiferromagnetic"}, "notes_on_the_results": {"notes": ["A gap has been measured in this crystal, though the bands that are used here have none. So it may really be no metal, and the results hold only for the calculated state.", "The plasma frequency is 1.00 eV in the ab plane and 0.32 along c, with a root mean square of 0.84.", "The resistivity times λ is 78.2 × 10⁻¹⁶ Ω m² in the ab plane and 369 along c, with a harmonic mean of 106.", "The remaining notes are on the crystal's structure and ground state.", "Learned potentials relaxed some other structures of this formula and put them higher, and DFT didn't calculate them, so one may still be lower.", "With an open 4f shell on Yb, the crystal may really have a gap: in our tests r²SCAN left none in NaYbS₂, to which HSE06 gave 2.2 eV."]}, "run_times": {"this_property": ["r²SCAN single point with band energies, 11 runs (16 atoms, 784 k-points, spin-polarised): from 2.5 min (bands at 234 k-points) to 3.9 min (bands at 315 k-points) on 16 vCPUs (AMD EPYC), summing to 35 min.", "BoltzTraP2, band interpolation and Boltzmann transport, 4 runs (16 atoms, 10 bands): from 3 s (72 irreducible k-points) to 10 s (1,262 irreducible k-points) on 4 vCPUs (AMD EPYC), summing to 20 s.", "Together these used 9.3 vCPU-hours."]}}